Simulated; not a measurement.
{"material": "amorphous As₂₇Se₇₃", "family": "infrared chalcogenide glasses", "design": {"base": "Se", "second": "As", "second_percent": 27, "third": null, "third_percent": 0, "fourth": null, "fourth_percent": 0}, "nominal_atomic_percent": {"As": 27.0, "Se": 73.0}, "method": "One cell of this glass, which learned potentials quenched from the melt and DFT then relaxed. One cell's values scatter about the glass's. The melts were cooled under a load, which was chosen to bring six trial glasses near their measured densities. So fast a quench leaves more disorder than a real glass has, and the composition may really crystallise or unmix. VASP then calculated the cells in r²SCAN+rVV10 at one k-point, without spin. A cell counts as relaxed if no force is over 0.15 eV/Å. A learned potential proposes how the ions follow a strain or a field, and directions in which it slides are pinned. That can leave one cell's modulus a fifth too high. The moduli are Voigt's averages, an upper bound. Neighbours are counted within 0.4 Å of the sum of their covalent radii but not across four-membered rings, and their means are over the atoms. The mean bond length averages each kind of bond's median. The formation energy is from the elements' crystals and molecules, whose runs had their own cutoff and k-meshes, with no correction. The electrons' responses are plain r²SCAN's. The spectrum is of independent electrons on a finer mesh, with the empty bands raised by HSE06's shift. Tauc's line is fitted where α is 100,000 to 400,000 per cm. The index is at 1550 nm, from that spectrum alone. The index leaves out the defects' absorption, below the Tauc gap or under 0.25 eV in r²SCAN. A nearly gapless cell's index can be a fifth from the others'.", "check_against_measurements": {"summary": "Against measurements on chalcogenide films and glasses, this method's mean error, and its root-mean-square error in a change, were: density 3% low and 4% (32 cases, and 1 with no value); Young's modulus 14% low and 20% (32 cases); index 7% high and 11% (18 cases); dielectric constant κ 4% high and 24% (8 cases, and 2 with no value); Tauc gap 22% low and 29% (27 cases). Over amorphous materials of all sorts, they were 1% high and 2% for 50 bond lengths, and 1% high and 13% for 53 coordination numbers. Between like materials the Tauc gap did no better than predicting no change. There were too few cases to judge dielectric constant κ. No formation energy or thermal conductivity was compared.", "properties": {"density": {"bar": "met", "least_change_taken_as_resolved": "10%"}, "Young's modulus": {"bar": "missed, with an error in a change of 20%, against a bar of 13% and 44% for predicting no change", "least_change_taken_as_resolved": "22%"}, "refractive index": {"bar": "missed, with an error in a change of 11%, against a bar of 3.5% and 22% for predicting no change", "least_change_taken_as_resolved": "13%"}, "mean bond length": {"bar": "missed, with an error in a change of 2.7% among films, against a bar of 2% and 22% for predicting no change", "least_change_taken_as_resolved": "4%"}, "mean coordination number": {"bar": "missed, with an error in a change of 13% (15% among films), against a bar of 10% and 69% for predicting no change", "least_change_taken_as_resolved": "17%"}}, "failed": {"Tauc gap, between like materials": "an error in a change of 29%, against a bar of 9% and 24% for predicting no change"}}, "atoms_in_the_cell": {"As": 28, "Se": 75}, "density_g_per_cm3": 4.444, "youngs_modulus_gpa": 16.747, "mean_coordination": 2.272, "mean_bond_length_angstrom": 2.41, "formation_energy_ev_per_atom": 0.004, "refractive_index": 2.819, "tauc_gap_ev": 1.594, "bulk_modulus_gpa": 12.378, "shear_modulus_gpa": 6.57, "hse06_gap_between_levels_at_gamma_ev": 0.409, "failures": ["It gave no response to a field. Its gap in r²SCAN is under 0.25 eV, which is too narrow for a finite field."], "structure_from_the_learned_potential": {"cubic_cell_side_angstrom": 14.451, "positions_angstrom": {"As": [[8.605, 3.656, 1.295], [10.88, 3.772, 5.727], [12.189, 0.748, 12.726], [12.076, 10.603, 7.774], [2.417, 6.288, 9.102], [3.542, 8.822, 5.781], [6.808, 9.423, 12.662], [8.322, 9.506, 7.955], [0.938, 11.766, 13.122], [3.73, 12.778, 2.936], [3.669, 5.805, 2.618], [7.456, 12.479, 9.745], [14.285, 8.975, 10.152], [1.016, 11.035, 6.691], [12.567, 7.095, 12.592], [1.29, 0.821, 12.342], [7.178, 5.142, 4.001], [2.043, 9.02, 1.112], [13.872, 2.057, 2.332], [11.259, 4.173, 13.288], [5.517, 2.906, 10.954], [7.891, 9.291, 1.802], [8.712, 11.101, 4.643], [8.626, 1.818, 10.432], [9.731, 12.428, 13.357], [11.978, 13.372, 1.782], [6.581, 0.525, 2.948], [5.533, 7.983, 9.002]], "Se": [[2.212, 10.465, 4.551], [0.875, 5.186, 1.09], [7.27, 2.159, 6.078], [8.062, 5.88, 0.548], [2.666, 1.491, 3.094], [6.991, 12.516, 7.366], [9.237, 2.918, 13.499], [2.454, 14.2, 8.903], [4.196, 10.051, 0.864], [10.322, 6.099, 5.572], [11.463, 7.727, 0.23], [14.293, 3.236, 0.269], [13.853, 6.243, 2.595], [1.585, 8.276, 13.308], [13.264, 8.267, 1.601], [12.812, 11.704, 3.365], [13.641, 7.436, 8.308], [1.94, 13.883, 4.144], [2.45, 1.582, 10.352], [9.95, 9.5, 6.19], [5.918, 4.555, 12.737], [12.12, 2.828, 11.478], [13.335, 13.119, 5.143], [10.847, 3.712, 8.126], [11.404, 1.966, 2.399], [10.516, 6.023, 11.913], [12.27, 9.178, 11.434], [5.597, 6.891, 3.549], [8.97, 0.566, 8.325], [6.708, 0.85, 11.497], [8.484, 1.014, 4.393], [1.177, 5.261, 10.858], [9.211, 10.775, 9.799], [14.044, 11.196, 9.3], [5.668, 3.447, 4.94], [3.909, 4.247, 13.912], [5.361, 11.411, 10.215], [13.858, 14.198, 11.315], [2.408, 10.134, 12.154], [13.555, 9.622, 6.139], [5.462, 13.537, 4.466], [8.889, 14.239, 0.263], [0.087, 3.731, 7.131], [1.122, 11.234, 1.077], [13.472, 5.662, 9.869], [11.18, 1.397, 8.171], [9.909, 10.3, 2.689], [14.102, 14.419, 1.17], [3.651, 0.23, 1.356], [2.694, 13.333, 12.672], [13.214, 4.463, 5.348], [10.766, 4.234, 2.231], [9.12, 7.371, 8.804], [3.946, 4.538, 8.437], [4.896, 11.426, 7.586], [8.033, 5.981, 6.102], [11.683, 12.803, 6.803], [2.632, 5.115, 4.692], [6.785, 9.853, 4.334], [6.248, 11.716, 12.673], [4.529, 3.695, 1.69], [5.044, 6.267, 7.287], [1.858, 7.35, 4.775], [8.872, 9.312, 13.866], [7.282, 3.642, 9.522], [7.335, 7.045, 10.288], [8.893, 7.143, 2.372], [3.942, 7.335, 10.668], [1.275, 1.893, 6.24], [11.96, 11.897, 14.37], [10.463, 13.925, 11.575], [5.468, 8.285, 0.022], [0.528, 0.178, 7.653], [7.627, 13.068, 1.913], [2.47, 9.489, 7.876]]}}, "structure_relaxed_by_dft": {"cubic_cell_side_angstrom": 14.417, "positions_angstrom": {"As": [[8.594, 3.508, 1.321], [10.892, 3.815, 5.985], [12.046, 0.679, 12.785], [12.061, 10.496, 7.582], [2.471, 6.157, 9.062], [3.524, 8.685, 5.794], [6.595, 9.331, 12.683], [8.351, 9.528, 7.796], [1.104, 11.669, 12.915], [3.69, 12.856, 2.95], [3.613, 5.73, 2.628], [7.497, 12.454, 9.646], [14.194, 9.036, 10.12], [1.073, 11.013, 6.588], [12.412, 7.176, 12.486], [1.191, 0.85, 12.355], [7.155, 4.998, 4.016], [1.912, 9.067, 1.148], [13.861, 1.922, 2.53], [11.176, 4.264, 13.263], [5.563, 2.902, 10.9], [7.939, 9.168, 1.816], [8.776, 11.176, 4.483], [8.702, 1.83, 10.402], [9.606, 12.39, 13.398], [11.917, 13.328, 1.745], [6.594, 0.512, 3.041], [5.516, 7.92, 8.852]], "Se": [[2.353, 10.399, 4.52], [0.662, 5.222, 1.331], [7.311, 2.171, 6.175], [8.198, 5.778, 0.546], [2.577, 1.592, 2.912], [7.067, 12.68, 7.258], [9.263, 2.842, 13.485], [2.429, 14.337, 8.932], [4.189, 9.936, 1.079], [10.29, 6.121, 5.7], [11.301, 7.809, 0.148], [13.967, 3.308, 0.572], [13.607, 6.487, 2.667], [1.607, 8.281, 13.279], [13.155, 8.423, 1.441], [12.826, 11.671, 3.291], [13.665, 7.443, 8.285], [1.813, 13.955, 4.011], [2.252, 1.761, 10.361], [9.909, 9.439, 5.955], [5.939, 4.526, 12.717], [12.223, 2.793, 11.623], [13.21, 13.133, 5.091], [10.951, 3.677, 8.377], [11.404, 1.932, 3.047], [10.457, 5.962, 11.705], [12.092, 9.213, 11.27], [5.613, 6.78, 3.454], [9.081, 0.568, 8.282], [6.789, 0.838, 11.447], [8.484, 0.877, 4.543], [1.201, 5.391, 10.931], [9.354, 10.87, 9.53], [13.983, 11.208, 9.126], [5.651, 3.308, 4.965], [3.87, 4.343, 13.798], [5.449, 11.185, 9.91], [13.74, 14.106, 11.392], [2.675, 10.022, 12.159], [13.598, 9.62, 5.933], [5.291, 13.676, 4.592], [8.891, 14.172, 0.449], [0.146, 3.751, 7.202], [1.171, 11.319, 0.972], [13.499, 5.66, 9.816], [11.323, 1.354, 8.248], [9.965, 10.269, 2.572], [13.982, 0.002, 1.063], [3.751, 0.28, 1.324], [2.706, 13.378, 12.463], [13.2, 4.649, 5.554], [10.717, 4.063, 2.357], [9.125, 7.418, 8.723], [4.004, 4.377, 8.449], [5.038, 11.446, 7.413], [7.96, 5.951, 6.109], [11.519, 12.72, 6.679], [2.677, 4.977, 4.738], [6.801, 9.943, 4.057], [6.186, 11.614, 12.602], [4.414, 3.652, 1.601], [4.993, 6.117, 7.224], [1.789, 7.131, 4.962], [8.743, 9.036, 13.571], [7.362, 3.684, 9.529], [7.343, 7.192, 10.241], [8.953, 7.035, 2.409], [3.98, 7.312, 10.574], [1.219, 1.9, 6.142], [11.905, 11.89, 14.257], [10.306, 13.829, 11.564], [5.439, 8.206, 0.218], [0.534, 0.198, 7.604], [7.574, 12.941, 2.032], [2.483, 9.49, 7.86]]}}, "run_times": ["melt and quench on a learned NEP in LAMMPS, and an anneal on PET-MAD-S 1.6, 6 runs (97 to 103 atoms): 1,077 to 1,174 s each on 4 vCPUs (AMD EPYC).", "r²SCAN+rVV10 relaxation in VASP, 6 runs (97 to 103 atoms): 555 to 2,045 s each on 16 vCPUs (AMD EPYC).", "r²SCAN response to a field in VASP, 2 runs (97 atoms): 2,065 to 2,192 s each on 16 vCPUs (AMD EPYC).", "r²SCAN+rVV10 force constants in VASP, 2 runs (97 atoms): 544 to 686 s each on 16 vCPUs (AMD EPYC).", "r²SCAN+rVV10 elastic constants in VASP, 6 runs (97 to 103 atoms): 584 to 1,837 s each on 16 vCPUs (AMD EPYC, Intel Xeon).", "HSE06 levels in VASP, 4 runs (97 to 103 atoms): 159 to 267 s each on 16 vCPUs (AMD EPYC).", "r²SCAN optical spectrum in VASP, 4 runs (97 to 103 atoms): 513 to 1,028 s each on 16 vCPUs (AMD EPYC).", "r²SCAN response to a field in VASP, with no result, 2 runs: 96 to 119 s each on 16 vCPUs (AMD EPYC)."]}